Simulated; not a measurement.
{"formula": "CeMg", "space_group": "P4/mmm", "property": "surface energy and work function", "of": {"face": "(1 0 0)", "termination": "half a plane of Mg, with Ce at 1.91 Å beneath it as cut"}, "method": {"name": "r²SCAN on a slab", "program": "dft"}, "notes": ["The cut leaves half of one plane on each side, and a face that ends in a whole plane can have very different values.", "The cut breaks 25.5 Ce–Mg (3.39 Å) and 6.4 Ce–Ce (3.83 Å) bonds per nm², for the two new faces together.", "The slab is bare and stoichiometric. A learned potential (PET-OMat) chose its cut and starting positions, from which r²SCAN relaxed it, with its middle held.", "The remaining notes are on the crystal's structure and ground state.", "r²SCAN leaves the 4f electron of trivalent Ce at the Fermi level, which can make an insulator a metal. A partly filled 4f shell has several states in r²SCAN, and a calculation can end in one that is up to 0.1 eV per atom above the lowest.", "r²SCAN can give a metal moments that are too large, or that the real one lacks, and can choose the wrong order."], "caution": "Some of these results are doubtful; see the notes after them.", "structure": {"cell": {"a": 3.826, "c": 4.101}, "sites": [["Ce", "1a", 0, 0, 0], ["Mg", "1d", 0.5, 0.5, 0.5]], "relaxed_in": "r²SCAN", "starting_structure": "a calculated one from the Materials Project", "slab": {"atoms": 12, "thickness_A": 11.5, "surface_cell": {"a": 3.83, "b": 8.2, "gamma": 90.0}}}, "values": {"surface_energy_J_per_m2": null, "work_function_eV": null}, "ground_state": {"method": "r²SCAN", "program": "dft", "energy_above_hull_meV_per_atom": 30, "magnetic_order": "antiferromagnetic"}, "notes_on_the_results": {"notes": ["Those differ slightly, which adds to the error of any difference between the runs, and can by itself fail a check.", "The slab, or the cell that it's set against, may not have kept the crystal's state of spins and orbitals. So its figures are unreliable, and none is given as a value.", "The remaining notes are on the crystal's structure and ground state.", "The crystal's relaxation began in space group Pm-3m with 2 atoms in the primitive cell, and didn't keep that symmetry.", "Another structure of this formula, one from the Materials Project in space group C2/m, lies 7 meV per atom below the crystal."], "on_the_method": {"known_error": "None applies, since it gives no value."}}, "run_times": {"this_property": ["The learned potential PET-OMat, first guess at the structure, which DFT may not use (4 atoms): 8 s on 4 vCPUs (AMD EPYC).", "The learned potential PET-OMat, screening and relaxations of candidate slabs, 3 runs (at most 96 atoms): from 34 s (1 face) to 3.8 min (12 faces) on 16 vCPUs (AMD EPYC), summing to 5.0 min.", "r²SCAN relaxation in a fixed cell (28 atoms, 20 k-points, spin-polarised, cell with vacuum, 21 steps): 16 min on 16 vCPUs (Intel Xeon).", "r²SCAN single point (28 atoms, 42 k-points, spin-polarised, cell with vacuum): 3.5 min on 16 vCPUs (AMD EPYC).", "r²SCAN single point (4 atoms, 1,764 k-points, spin-polarised): 3.7 min on 4 vCPUs (Intel Xeon).", "r²SCAN relaxation in a fixed cell, with its SCF unconverged, 2 runs (50 k-points, spin-polarised, cell with vacuum): 17 min (16 atoms) and 22 min (12 atoms, 4 steps) on 16 vCPUs (Intel Xeon).", "r²SCAN relaxation in a fixed cell, 2 runs (50 k-points, spin-polarised, cell with vacuum): 1.8 h (12 atoms, 9 steps) and 3.8 h (16 atoms, 8 steps) on 16 vCPUs (Intel Xeon).", "r²SCAN single point, 3 runs (spin-polarised): from 62 s (8 atoms, 960 k-points) to 44 min (16 atoms, 120 k-points, cell with vacuum) on 16 vCPUs, summing to 87 min.", "r²SCAN single point (4 atoms, 1,785 k-points, spin-polarised): 93 s on 4 vCPUs (Intel Xeon).", "Together these used 131 vCPU-hours.", "These runs were for 3 cuts of its faces together."]}}